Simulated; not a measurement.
{"formula": "NbZn3", "space_group": "Pm-3m", "property": "surface energy and work function", "of": {"face": "(1 1 0)", "terminations": ["NbZn, with 2 Zn at 1.38 Å beneath it as cut", "2 Zn, with NbZn at 1.38 Å beneath it as cut"]}, "method": {"name": "r²SCAN on a slab", "program": "dft", "known_error": "In our r²SCAN tests, work functions were 0.2 eV too low on average and up to 0.7 (37 faces of 16 crystals), and five elements' mean surface energies within 21% of measurement; compounds' are untested."}, "notes": ["The surface stress is rough: in our test on one face of a metal, it went from 0.8 to 1.9 N/m with the mesh and the thickness.", "The cut breaks 27.9 Nb–Zn (2.76 Å) and 27.9 Zn–Zn (2.76 Å) bonds per nm², for the two new faces together.", "The slab's two sides differ, so its energy and stress are their means, and any pair of numbers is in the order of the terminations.", "The slab is bare and stoichiometric. A learned potential (PET-OMat) chose its cut and starting positions, from which r²SCAN relaxed it, with its middle held. A reconstruction may have been missed, and no other thickness was tried."], "structure": {"cell": {"a": 3.901}, "sites": [["Nb", "1a", 0, 0, 0], ["Zn", "3c", 0, 0.5, 0.5]], "relaxed_in": "r²SCAN", "starting_structure": "a measured one from the Crystallography Open Database", "slab": {"atoms": 24, "thickness_A": 16.6, "surface_cell": {"a": 3.9, "b": 5.52, "gamma": 90.0}}}, "values": {"mean_surface_energy_J_per_m2": 2.27, "work_function_eV": [3.93, 4.23], "mean_tensile_surface_stress_averaged_over_directions_N_per_m": 0.9, "outer_atoms_move_out_from_slab_middle_A": [{"Nb": -0.1, "Zn": -0.04}, {"Zn": -0.14}]}, "ground_state": {"method": "r²SCAN", "program": "dft", "energy_above_hull_meV_per_atom": 0, "magnetic_order": "none"}, "notes_on_the_results": {"notes": ["Another cut of this face gives 2.15 J/m²."]}, "run_times": {"this_property": ["The learned potential PET-OMat, first guess at the structure, which DFT may not use (4 atoms): 11 s on 4 vCPUs (AMD EPYC).", "The learned potential PET-OMat, screening and relaxations of candidate slabs, 3 runs (at most 112 atoms): from 24 s (1 face) to 66 s (8 faces) on 16 vCPUs (Intel Xeon), summing to 2.0 min.", "r²SCAN relaxation in a fixed cell, 4 runs (cell with vacuum): from 16 s (16 atoms, 100 k-points, 5 steps) to 46 s (48 atoms, 35 k-points, 4 steps) on 16 vCPUs (AMD EPYC), summing to 1.9 min.", "r²SCAN single point, 3 runs (cell with vacuum): from 17 s (28 atoms, 100 k-points) to 55 s (48 atoms, 70 k-points) on 16 vCPUs (AMD EPYC), summing to 1.8 min.", "r²SCAN single point, 5 runs: from 18 s (4 atoms, 3,332 k-points) to 47 s (8 atoms, 1,680 k-points) on 4 vCPUs (AMD EPYC), summing to 3.0 min.", "Together these used 1.7 vCPU-hours.", "These runs were for 4 cuts of its faces together."]}}